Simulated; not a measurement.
{"formula": "Lu6Ge4O17", "space_group": "P2/c", "property": "point defect", "of": {"defect": "Fe on Lu's site", "site": ["Lu", "4g", 0.073, 0.1617, 0.4266]}, "method": {"name": "r²SCAN supercell at one k-point, searched from several starting structures in PBEsol, corrected for its size, and set against HSE06's band edges", "program": "VASP 6.6.1, with our DFT code for the band edges and the permittivity, and pydefect 0.10.1 for the correction", "known_error": "Twenty-nine levels of Ti to Cu, nearly all in tetrahedral semiconductors, were 0.2 eV from measured ones on average, but both in gaps of over 3.5 eV were 0.8 too high; formation energies were 0.5 eV off for Schottky and Frenkel pairs, nearly all in halides, and a like calculation of neutral oxygen vacancies was 0.8 eV off."}, "notes": ["Only the nearest neighbours are listed, so longer bonds may be left out.", "The remaining notes are on the crystal's structure and ground state.", "The gap in r²SCAN is typically 20 to 30% too narrow, by our tests."], "caution": "Some of these results are doubtful; see the notes after them.", "structure": {"cell": {"a": 10.89, "b": 6.868, "c": 10.528, "beta": 111.58}, "sites": [["Lu", "4g", 0.073, 0.1617, 0.4266], ["Lu", "4g", 0.3304, 0.4053, 0.6946], ["Lu", "4g", 0.4515, 0.2533, 0.0256], ["Ge", "4g", 0.117, 0.3613, 0.8967], ["Ge", "4g", 0.2764, 0.0761, 0.229], ["O", "2e", 0, 0.5296, 0.25], ["O", "4g", 0.0549, 0.1558, 0.9488], ["O", "4g", 0.1286, 0.1426, 0.2482], ["O", "4g", 0.1461, 0.4477, 0.5128], ["O", "4g", 0.2573, 0.1122, 0.6119], ["O", "4g", 0.2597, 0.3239, 0.8623], ["O", "4g", 0.344, 0.2764, 0.1722], ["O", "4g", 0.4005, 0.0222, 0.3872], ["O", "4g", 0.4855, 0.4229, 0.6126]], "relaxed_in": "r²SCAN", "starting_structure": "a measured one from the Crystallography Open Database"}, "values": {"stable_charges": null, "transition_levels": null, "formation_energy_with_fermi_level_at_valence_band_top_eV": null, "formation_energy_with_fermi_level_in_mid_gap_eV": null}, "ground_state": {"method": "r²SCAN", "program": "our DFT code", "energy_above_hull_meV_per_atom": 14, "magnetic_order": "none"}, "notes_on_the_results": {"notes": ["Charges from +1 to −3 were calculated, in a supercell of 108 atoms whose images lie 12.0 Å apart. There, at one mean-value k-point, away from Γ, VASP relaxed 32 defect structures with PBEsol, and then, with r²SCAN, the best at each charge that the defect held. A relaxation stops, often at its first step in the second functional, once it is predicted to gain under 4 meV more in the first or 8 meV in the second, and that gain is counted. One that runs out of steps may have up to 50 meV left. The size correction (after Kumagai and Oba) uses a static permittivity of 9.1 to 12.0 by axis. Of three sites it is on the one that is lowest at a charge of −1, by 0.18 and 0.59 eV in PBEsol. Its other charges were started only there, and on another site its levels may differ.", "The band edges are HSE06's, by our DFT code, 5.4 eV apart. Aligned by the mean electrostatic potential, HSE06's valence-band top lies 0.88 eV below r²SCAN's, and its conduction-band bottom 0.36 eV above r²SCAN's, whose gap is 4.14 eV with the supercell's settings. Unless it is said below, a deep level stays put while those edges move, so its depth changes by that edge's shift.", "The defect's levels aren't settled, since r²SCAN puts Lu's 4f levels so high that they make much of the valence-band top, and would take a hole that belongs elsewhere.", "What follows is what came out all the same, and none of it is settled. As the Fermi level rises through the gap, the defect's charge goes from +1 to 0, then −1, then −3. (+1/0) lies 0.60 eV above the valence-band top and 4.77 eV below the conduction-band bottom. (0/−1) lies 3.47 eV above the valence-band top and 1.90 eV below the conduction-band bottom. (−1/−3) isn't settled: at a charge of −2, a further hole may well be held like the one before it, but this method can't show by how much. Whatever that state's energy, the charges −1 and −3 cross 4.90 eV above the valence-band top and 0.48 eV below the conduction-band bottom. The charge of −1 may not be stable at all, since the state at a charge of −2 may lie lower.", "At a charge of −1, with four unpaired electrons and 94% of the atoms' spin on one Fe, it has 6 O at 2.08 to 2.25 Å, where Lu had 6 O at 2.18 to 2.29 Å. At a charge of 0, with five unpaired electrons and 86% of the atoms' spin on one Fe, it has 6 O at 2.01 to 2.23 Å, where Lu had 6 O at 2.18 to 2.29 Å. At a charge of +1, with four unpaired electrons and 87% of the atoms' spin on one Fe, it has 6 O at 1.89 to 2.29 Å, where Lu had 6 O at 2.18 to 2.29 Å. At a charge of −3, with four unpaired electrons and 94% of the atoms' spin on one Fe, it has 6 O at 2.06 to 2.35 Å, where Lu had 6 O at 2.18 to 2.29 Å, and one O atom has moved 0.9 Å away from the defect's site.", "Formation energy, not settled: 1.06 eV with the Fermi level in mid-gap (0.46 eV at the valence-band top and −1.80 eV at the conduction-band bottom), under the conditions of growth that favour the defect most, with chemical potentials, counted from the elements at 0 K, of −0.02 eV for Fe and −5.41 eV for Lu, in equilibrium with solid Lu₂O₃ from the Materials Project and solid LuFeO₃ from the Materials Project. Where the energy is below zero, the defect would form until it had moved the Fermi level. These energies put the crystal 14 meV per atom above its competing phases of other formulas, which is within the functional's error, so it is taken as level with them, which narrows the chemical potentials' range or fixes them.", "At a charge of −1 the defect can capture a hole from the valence-band top, which frees 3.47 eV. Its luminescence isn't settled, since its levels aren't, so these numbers are only for information. The atoms then move, by 2.2 amu^½ Å in mass-weighted distance, and give 0.90 eV to phonons, so the emission peaks at 2.57 eV. Of that relaxation, 0.33 eV is the correction for the cell's size, mostly for the ions' polarisation beyond it. The motion and its forces are only those within the cell. By the forces that set off that motion, the phonons' mean energy is 67 meV, and so the Huang–Rhys factor is 13. That makes the band 0.58 eV wide at half its height in the cold, and 0.62 eV at 300 K. The two states' parabolas cross 1.8 eV up, which is the classical barrier to capture without light. Any error in HSE06's gap passes into these energies.", "Where Fe has a partly filled d or f shell, its levels are less sure, since r²SCAN misplaces such a shell. (+1/0) lies inside r²SCAN's own valence band, and is in the gap only if it really stays put while that edge moves to HSE06's.", "These further numbers aren't settled. A state at a charge of −2 isn't counted, since some of the charge is in a band. If it is counted, then by r²SCAN's own states, at +1, 0, −1, −2 and −3, the metastable (−2/−3) lies 1.69 eV below the conduction-band bottom. A carrier in a wide orbital is counted from its band edge there, and moves with it from r²SCAN to HSE06. The energy of so spread an electron depends on the cell. At its one k-point, the perfect crystal's lowest empty level lies 0.36 eV above the conduction-band bottom."]}, "run_times": {"this_property": ["Our DFT code, r²SCAN single point (54 atoms, 18 k-points): 12 s on 16 vCPUs (AMD EPYC).", "Our DFT code, HSE06 single point with band energies (54 atoms, 12 k-points, bands at 2 k-points): 5.2 min on 32 vCPUs (AMD EPYC).", "Our DFT code, r²SCAN single point with band energies (54 atoms, 45 k-points, bands at 4 k-points): 24 s on 16 vCPUs (AMD EPYC).", "Our DFT code, r²SCAN DFPT Γ-point phonons, permittivity and Born charges with their ground state (54 atoms, 18 k-points, further k-points of its own for the field's response): 8.8 min on 16 vCPUs (AMD EPYC).", "pydefect, finite-size charge corrections, 32 runs: 2 to 4 s each on 4 vCPUs, summing to 86 s.", "Its runs, timed or not, include those on the perfect crystal, and any on an element, but not those behind its hull of competing phases."]}}